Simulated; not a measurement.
{"formula": "NdB3O6", "space_group": "C2/c", "property": "point defect", "of": {"defect": "interstitial Nd"}, "method": {"name": "r²SCAN supercell at one k-point, searched from several starting structures in PBEsol, corrected for its size, and set against HSE06's band edges, with the 4f electrons of Nd held in the core, as many as Nd³⁺ has", "program": "VASP 6.6.1, with our DFT code for the band edges and the permittivity, our DFT code for the search for higher spins, and pydefect 0.10.1 for the correction", "known_error": "This sort of defect wasn't checked systematically, but donors' levels deeper than 0.1 eV were 0.4 eV from measured ones on average, and anion vacancies' 0.6 eV; any level at which the 4f shell of Nd gains or loses an electron is missing, and so is any charge that needs one; formation energies were 0.5 eV off for Schottky and Frenkel pairs, nearly all in halides, and a like calculation of neutral oxygen vacancies was 0.8 eV off."}, "notes": ["Charges from +3 to −3 were calculated, in a supercell of 80 atoms whose images lie 9.8 Å apart. There, at one mean-value k-point, away from Γ, VASP relaxed 16 defect structures with PBEsol, and then, with r²SCAN, the best at each charge that the defect held. A relaxation stops, often at its first step in the second functional, once it is predicted to gain under 4 meV more in the first or 8 meV in the second, and that gain is counted. One that runs out of steps may have up to 50 meV left. The size correction (after Kumagai and Oba) uses a static permittivity of 7.7 to 8.6 by axis.", "Aligned by the mean electrostatic potential, HSE06's valence-band top lies 0.86 eV below r²SCAN's, and its conduction-band bottom 0.28 eV above r²SCAN's, whose gap is 6.24 eV with the supercell's settings. The 4f electrons of Nd are held in the core, so any band edge, level or trapping that they would bring is left out. Unless it is said below, a deep level stays put while those edges move, so its depth changes by that edge's shift.", "The remaining notes are on the crystal's structure and ground state.", "A real form can lie above another if it is made at high pressure or temperature. DFT can also misrank two forms, as r²SCAN puts rutile above anatase, and hcp Co above bcc.", "Nd is calculated as trivalent, with its 4f electrons held in the core, so their moment and levels are left out. Its PAW file is pslibrary's, regenerated with an added f projector that was set by agreement with VASP.", "The gap in r²SCAN is usually too narrow, but the 4f levels that are left out, above all Pr's and Tb's, can really lie inside a wide gap, and make the real one narrower still."], "caution": "Some of these results are doubtful; see the notes after them.", "structure": {"cell": {"a": 9.8, "b": 8.102, "c": 6.37, "beta": 126.56}, "sites": [["Nd", "4e", 0, 0.1984, 0.25], ["B", "4e", 0, 0.7791, 0.25], ["B", "8f", 0.2254, 0.433, 0.0839], ["O", "8f", 0.1022, 0.3123, 0.9926], ["O", "8f", 0.1056, 0.1118, 0.712], ["O", "8f", 0.2006, 0.4121, 0.5009]], "relaxed_in": "r²SCAN", "starting_structure": "a measured one from the Crystallography Open Database"}, "values": {"host_band_gap_eV": 7.38, "stable_charges": null, "transition_levels": [{"charges": "+3/+2", "above_valence_band_eV": 4.16, "below_conduction_band_eV": 3.23}, {"charges": "+2/+1", "above_valence_band_eV": null, "below_conduction_band_eV": null}, {"charges": "+1/0", "above_valence_band_eV": null, "below_conduction_band_eV": null}, {"charges": "0/-1", "above_valence_band_eV": 6.04, "below_conduction_band_eV": 1.35}, {"charges": "-1/-2", "above_valence_band_eV": 6.39, "below_conduction_band_eV": 0.99}], "formation_energy_with_fermi_level_at_valence_band_top_eV": {"+3": -4.59, "+2": -0.44, "+1": null, "0": 8.44, "-1": 14.47, "-2": 20.86}, "formation_energy_with_fermi_level_in_mid_gap_eV": 6.48, "growth_for_these_energies": {"favours_the_defect": "most", "chemical_potentials_from_elements_at_0_K_eV": {"Nd": -3.74}, "in_equilibrium_with": ["solid Nd₂B₄O₉ (structure by analogy)", "solid B₆O from the Materials Project"]}, "opposite_growth": {"chemical_potentials_from_elements_at_0_K_eV": {"Nd": -8.86}, "in_equilibrium_with": ["O₂ gas at 1000 K and 1 bar", "solid B₂O₃ from the Materials Project"], "adds_to_formation_energy_eV": 5.12}, "unpaired_electrons_outside_4f_shells": {"+3": 0, "+2": 1, "+1": 2, "0": 1, "-1": null, "-2": 1}}, "ground_state": {"method": "r²SCAN", "program": "our DFT code", "energy_above_hull_meV_per_atom": 11, "magnetic_order_without_4f_moments": "none"}, "notes_on_the_results": {"notes": ["At a charge of +3, it has 8 O at 2.24 to 2.63 Å and 3 B at 2.57 to 2.62 Å, and one O atom has moved 1.0 Å away from it. At a charge of +2, with one unpaired electron and 88% of the atoms' spin on two Nd, it has 8 O at 2.40 to 2.56 Å and 3 B at 2.59 to 2.71 Å, and one O atom has moved 1.1 Å away from it. At a charge of 0, with one unpaired electron and 85% of the atoms' spin on two Nd, it has 6 O at 2.21 to 2.50 Å and 1 B at 2.65 Å, and one B atom has moved 1.1 Å away from it. At a charge of −1, with two unpaired electrons and 88% of the atoms' spin on three Nd, it has 7 O at 2.26 to 2.74 Å and 2 B at 2.64 to 2.67 Å, and 2 B atoms have moved 0.9 to 1.2 Å away from it. At a charge of −2, with one unpaired electron and 67% of the atoms' spin on two Nd, it has 7 O at 2.31 to 2.81 Å and 2 B at 2.52 to 2.61 Å, and one O atom has moved 1.5 Å off its site.", "From its element at 0 K, whatever else that would form, it costs 3.74 eV less.", "Where a closed shell's last filled and first empty orbitals lay close in energy and were at least partly localised, our DFT code relaxed it in r²SCAN both without spin and as a triplet. For the charge of +1, where they lay 0.90 eV apart, the triplet was then relaxed in VASP too, and there it lies 0.15 eV lower than the closed shell, and so takes its place. For the charge of −1, where they lay 0.89 eV apart, the triplet was then relaxed in VASP too, and there it lies 0.13 eV lower than the closed shell, and so takes its place. So the spin at −1 is unsure in r²SCAN. No state with opposed spins and no net moment was sought.", "The state at a charge of +1 came out unstable beside a stable one with an odd electron, from whose structure it wasn't started. So a lower form or spin of it may have been missed, and its energy and levels aren't settled.", "These numbers aren't settled, and are only for information. The charges that came out stable are +3, +2, 0, −1 and −2. With the Fermi level at the valence-band top, the formation energy came out at 4.67 eV at a charge of +1. Counted from the valence-band top, the runs put the level (+2/0) at 4.44 eV.", "O₂ is taken as no richer than at 1000 K and 1 bar, and all else is at 0 K. With the Fermi level less than 1.53 eV above the valence-band top its energy is below zero, so it would form until it had pushed the Fermi level back.", "The size correction reaches 2.7 eV, so the energy at a charge of +3 is less sure. By this method, the last electron at a charge of −1 and −2 is bound hardly more deeply, if at all, than one that traps itself in the perfect crystal, which gains 1.26 eV with its self-interaction avoided. So it may belong or pass to the host, and those charges may not be stable. Its structure at a charge of +1 isn't described here, and may differ by bonds that are broken or made. Each charge's spin was chosen at a k-point that splits degenerate levels, and in PBEsol unless another came close there or a triplet was run as above, so a higher one may be the true one. Only its likeliest places were calculated, so a lower one may have been missed. Only the nearest neighbours are listed, so longer bonds may be left out. HSE06 often makes so wide a gap too narrow, by a few tenths of an eV or, in the widest, by over 2 eV, so levels may lie further from one edge or both than is given, and one just inside the true gap may be missed. The edges' error also passes into the formation energies of charged states, and of those with a shallow or localised carrier.", "At one or more charges, the potentials at the distant atoms, on which the correction for the supercell's size is aligned, disagree among themselves. So that correction is unusually uncertain there, and the values that it's likeliest to spoil aren't given.", "The remaining notes are on the crystal's structure and ground state.", "The crystal lies 11 meV per atom above another structure of this formula, one from the Materials Project in space group Pnma."]}, "run_times": {"this_property": ["Our DFT code, r²SCAN single point (20 atoms, 48 k-points): 6 s on 4 vCPUs (AMD EPYC).", "Our DFT code, HSE06 single point with band energies (20 atoms, 3×3×3 k-mesh, bands at 5 k-points): 58 s on 16 vCPUs (AMD EPYC).", "Our DFT code, r²SCAN single point with band energies (20 atoms, 100 k-points, bands at 4 k-points): 16 s on 4 vCPUs (AMD EPYC).", "Our DFT code, r²SCAN DFPT Γ-point phonons, permittivity and Born charges with their ground state (20 atoms, 48 k-points): 4.6 min on 16 vCPUs (AMD EPYC).", "pydefect, finite-size charge corrections, 28 runs: 1 to 4 s each on 4 vCPUs, summing to 64 s.", "Our DFT code, r²SCAN relaxation of a supercell's atoms, to compare its spins, 4 runs (81 atoms, 1 k-point): from 2.1 min (2 steps) to 14 min (spin-polarised, 5 steps) on 4 vCPUs (Intel Xeon), summing to 31 min.", "Its runs, timed or not, include those on the perfect crystal, and any on an element, but not those behind its hull of competing phases."]}}